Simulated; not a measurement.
{"film": "amorphous In–Ga–Zn oxide (In:Ga:Zn = 3:1:1)", "defect": "none", "method": "Plane-wave PAW DFT in VASP 6.6.1, with the potentials In_d, Ga_d_GW, Zn, O and H, at 450 eV, in a periodic amorphous cell of about 72 metal atoms, made self-consistent at the one k-point (¼, ¼, ¼). Each run begins with a rough one in PBEsol, which in a charged cell gives a BRMIX warning, as it starts from neutral atoms. Every run is a single point at a structure that r²SCAN relaxed in our DFT code, in a cell that a learned potential had quenched. r²SCAN and LAK are meta-GGAs, and HSE06 is a screened hybrid. A quadrupole coupling, as NMR sees it, is C_Q = eQV_zz/h, where V_zz is the largest principal value in size of the electric field gradient at the nucleus, with the atoms at rest and no spin. η is that tensor's asymmetry, from 0 to 1, and near 1 the sign of C_Q means little. Q is 2.85783 for ²H, −25.58 for ¹⁷O, 772 for ¹¹⁵In, 107 for ⁷¹Ga and 122 for ⁶⁷Zn, in mb (Pyykkö, Mol. Phys. 116, 1328, 2018), the last good to 8%. The cores are frozen, so their polarisation is left out. Semicore r²SCAN frees the s and p shells under the metals' d shells, with their _sv_GW potentials at 520 eV. In, Ga and Zn count as bonded to O within 2.65, 2.35 and 2.5 Å, and to H within 2.45, 2.2 and 2.25, and H to O within 1.3.", "film's_making": "The film is modelled by 8 cubic, periodic and stoichiometric cells of 168 atoms, with no surface and no hydrogen of their own. A learned potential cooled each from a melt, at 10 K/ps from 1,900 to 700 K, at no pressure. r²SCAN relaxed the cells to zero pressure, though a cube keeps a shear stress of about 1 GPa, and aged them: it put a vacancy (neutral, and +2) or a proton at each O, or a hydride beside each metal atom, relaxed, undid that and relaxed again, and kept any form that was over 0.04 eV lower with no O–O or metal–metal bond. A wider search can still find lower ones. A sputtered or ALD film isn't made so, and its structure may differ.", "known_errors": "Against PySCF's r²SCAN with all electrons in 11 small molecules, the gradients at In, Ga and Zn were on average 10 to 12% too small with the usual potentials, and 2 to 4% with semicore ones, which free the next s and p shells. With either they were about 4% too small at O, and 3% too large at H. In four cells of amorphous InGaZnO₄, semicore potentials raised In's by 10%, Ga's by 9% and Zn's by 4%. No value here is corrected for that. In five defects' cells with the usual potentials, a cutoff of 600 eV or four k-points moved an element's in r²SCAN by under 1% on average. No larger cell was tried, and no second code has repeated a film.", "lab_check": "Against seven measured couplings of Zn, Ga and O in crystalline oxides and hydroxides, r²SCAN's median miss was 20%, which misses our bar of 15%, LAK's 20% and HSE06's 18%. r²SCAN's were 20 to 26% too small at three Ga, 43% at the one Zn, and up to 17% too large at three O. With semicore potentials, which we tried afterwards, its median miss was 18%. We found none at In or H, or in a film.", "series": "Quadrupole couplings: perfect cells of amorphous In–Ga–Zn oxide (In:Ga:Zn = 3:1:1)", "cell": {"name": "cell 8", "atoms": "In42 Ga14 Zn14 O98", "side_Å": 12.97, "film's_density_g/cm³": 6.27}, "¹¹⁵In": {"columns": "the atom (and its neighbours), its shortest and longest bonds in Å, C_Q in MHz in r²SCAN, LAK, HSE06 and semicore r²SCAN, and η in r²SCAN", "rows": ["0 (6 O) 2.05 2.38 183 180 193 196 0.50", "1 (5 O) 2.07 2.32 218 217 229 236 0.35", "2 (5 O) 2.10 2.26 -165 -163 -174 -188 0.76", "3 (4 O) 2.06 2.11 -109 -108 -115 -118 0.75", "4 (5 O) 2.04 2.21 88 86 93 93 0.80", "5 (6 O) 2.08 2.44 -135 -135 -144 -158 0.79", "6 (6 O) 2.07 2.64 214 212 224 241 0.28", "7 (6 O) 2.13 2.24 159 156 168 175 0.14", "8 (5 O) 2.11 2.17 -132 -130 -139 144 0.96", "9 (6 O) 2.09 2.54 185 182 195 209 0.97", "10 (5 O) 2.05 2.41 128 128 133 137 0.25", "11 (5 O) 2.04 2.29 -195 -192 -207 -224 0.77", "12 (6 O) 2.09 2.50 -239 -238 -252 -258 0.77", "13 (6 O) 2.08 2.59 213 212 223 244 0.45", "14 (5 O) 2.09 2.17 138 137 149 160 0.60", "15 (6 O) 2.08 2.52 209 208 216 212 0.32", "16 (6 O) 2.11 2.25 -120 -118 -128 -131 0.25", "17 (5 O) 2.08 2.16 208 205 219 234 0.50", "18 (6 O) 2.12 2.30 222 219 234 251 0.42", "19 (6 O) 2.07 2.40 131 129 136 139 0.82", "20 (5 O) 2.08 2.28 196 192 208 222 0.34", "21 (5 O) 2.07 2.29 -179 -177 -188 -199 0.81", "22 (5 O) 2.03 2.35 291 288 309 318 0.74", "23 (5 O) 2.11 2.22 -224 -221 -238 -250 0.91", "24 (5 O) 2.09 2.16 234 232 247 266 0.19", "25 (5 O) 2.03 2.59 251 249 262 280 0.76", "26 (5 O) 2.05 2.24 -244 -243 -258 -269 0.06", "27 (6 O) 2.08 2.39 -225 -224 -236 -234 0.18", "28 (5 O) 2.09 2.17 237 234 249 264 0.83", "29 (5 O) 2.11 2.18 229 226 240 252 0.06", "30 (6 O) 2.10 2.31 -240 -239 -256 -264 0.41", "31 (4 O) 2.01 2.08 -140 -138 -148 -154 0.48", "32 (5 O) 2.06 2.32 114 115 120 -117 0.96", "33 (6 O) 2.10 2.35 -197 -197 -208 -214 0.69", "34 (6 O) 2.10 2.33 -230 -229 -243 254 0.95", "35 (5 O) 2.08 2.30 -246 -244 -263 -276 0.45", "36 (6 O) 2.03 2.45 187 185 197 200 0.84", "37 (5 O) 2.06 2.23 226 222 239 259 0.19", "38 (5 O) 2.08 2.21 281 277 297 314 0.68", "39 (6 O) 2.03 2.33 156 154 165 166 0.76", "40 (6 O) 2.08 2.31 -195 -195 -205 -205 0.57", "41 (6 O) 2.09 2.58 162 163 169 189 0.12"], "mean_size_of_C_Q_MHz": {"all": {"r²SCAN": 192, "LAK": 190, "HSE06": 203, "semicore r²SCAN": 212}, "the 21 with 5 O": {"r²SCAN": 201, "LAK": 199, "HSE06": 212, "semicore r²SCAN": 224}, "the 19 with 6 O": {"r²SCAN": 190, "LAK": 188, "HSE06": 200, "semicore r²SCAN": 207}}}, "⁷¹Ga": {"columns": "the atom (and its neighbours), its shortest and longest bonds in Å, C_Q in MHz in r²SCAN, LAK, HSE06 and semicore r²SCAN, and η in r²SCAN", "rows": ["42 (5 O) 1.87 2.08 11.2 11.3 11.6 12.5 0.41", "43 (4 O) 1.79 1.87 12.7 12.7 13.3 13.2 0.23", "44 (5 O) 1.82 2.29 -18.2 -18.3 -19.0 -19.8 0.95", "45 (4 O) 1.82 1.89 14.7 14.7 15.2 15.9 0.69", "46 (4 O) 1.86 1.99 13.8 13.9 14.3 15.0 0.61", "47 (4 O) 1.82 1.86 14.8 14.8 15.4 16.5 0.74", "48 (4 O) 1.81 1.86 11.5 11.4 11.9 12.4 0.91", "49 (5 O) 1.84 2.02 12.8 12.8 13.2 14.0 0.74", "50 (5 O) 1.85 2.01 22.4 22.5 23.1 24.1 0.94", "51 (5 O) 1.91 1.97 19.5 19.6 20.0 21.2 0.03", "52 (4 O) 1.81 1.88 -14.4 -14.3 -15.1 -15.7 0.41", "53 (4 O) 1.82 1.89 -18.3 -18.3 -19.1 -20.3 0.34", "54 (4 O) 1.85 1.91 -14.6 -14.6 -15.2 -16.0 0.98", "55 (6 O) 1.92 2.33 16.8 17.0 17.1 18.4 0.17"], "mean_size_of_C_Q_MHz": {"all": {"r²SCAN": 15.4, "LAK": 15.5, "HSE06": 16.0, "semicore r²SCAN": 16.8}, "the 8 with 4 O": {"r²SCAN": 14.3, "LAK": 14.3, "HSE06": 14.9, "semicore r²SCAN": 15.6}, "the 5 with 5 O": {"r²SCAN": 16.8, "LAK": 16.9, "HSE06": 17.4, "semicore r²SCAN": 18.3}}}, "⁶⁷Zn": {"columns": "the atom (and its neighbours), its shortest and longest bonds in Å, C_Q in MHz in r²SCAN, LAK, HSE06 and semicore r²SCAN, and η in r²SCAN", "rows": ["56 (3 O) 1.89 1.96 48.8 49.9 49.1 51.2 0.31", "57 (4 O) 1.88 2.13 26.7 27.2 27.4 27.3 0.91", "58 (5 O) 1.98 2.13 6.7 6.9 6.8 6.8 0.51", "59 (4 O) 1.91 2.07 -23.9 -24.2 -24.8 -24.1 0.27", "60 (5 O) 1.91 2.49 -18.4 -18.6 -19.4 -19.0 0.68", "61 (4 O) 1.87 1.98 -14.7 -14.9 -15.3 -16.4 0.50", "62 (4 O) 1.96 2.12 17.7 18.0 18.2 17.8 0.94", "63 (4 O) 1.96 2.00 13.2 13.5 13.4 13.4 0.14", "64 (5 O) 1.94 2.15 16.8 17.3 17.0 17.7 0.55", "65 (4 O) 1.91 2.09 29.2 29.8 29.6 30.8 0.36", "66 (4 O) 1.93 2.09 29.7 30.3 30.0 31.8 0.60", "67 (6 O) 2.00 2.39 -17.2 -17.6 -17.5 -17.6 0.57", "68 (4 O) 1.84 2.01 20.4 20.7 20.8 20.2 0.90", "69 (4 O) 1.88 2.11 29.1 29.6 29.8 28.8 0.80"], "mean_size_of_C_Q_MHz": {"all": {"r²SCAN": 22.3, "LAK": 22.7, "HSE06": 22.8, "semicore r²SCAN": 23.1}, "the 9 with 4 O": {"r²SCAN": 22.7, "LAK": 23.1, "HSE06": 23.3, "semicore r²SCAN": 23.4}, "the 3 with 5 O": {"r²SCAN": 14.0, "LAK": 14.3, "HSE06": 14.4, "semicore r²SCAN": 14.5}}}, "¹⁷O": {"columns": "the atom (and its neighbours), its shortest and longest bonds in Å, C_Q in MHz in r²SCAN, LAK, HSE06 and semicore r²SCAN, and η in r²SCAN", "rows": ["70 (In3) 2.01 2.19 6.24 5.74 6.57 6.23 0.09", "71 (In3Ga) 1.91 2.38 2.91 2.89 2.92 2.91 0.87", "72 (In4) 2.13 2.35 2.64 2.48 2.77 2.61 0.17", "73 (In2Zn) 1.89 2.09 4.51 4.26 4.67 4.51 0.38", "74 (In3) 2.07 2.17 4.24 4.00 4.48 4.24 0.60", "75 (In2GaZn) 1.87 2.45 -4.14 -3.92 -4.33 -4.15 0.37", "76 (In2GaZn) 1.86 2.17 4.20 3.93 4.42 4.20 0.49", "77 (InGa2) 1.82 2.08 5.79 5.43 6.02 5.79 0.48", "78 (In3Zn) 1.96 2.30 1.69 1.57 1.81 1.70 0.65", "79 (In2Zn2) 1.98 2.18 1.85 1.64 1.99 1.85 0.55", "80 (In2Ga2) 1.89 2.44 -3.23 -3.16 -3.28 -3.24 0.68", "81 (In3Ga) 1.86 2.54 3.78 3.52 3.96 3.78 0.88", "82 (In2GaZn2) 2.08 2.33 2.14 1.98 2.28 2.15 0.87", "83 (In3) 2.10 2.16 4.78 4.39 5.12 4.79 0.68", "84 (In2GaZn) 1.97 2.21 -2.35 -2.17 -2.51 -2.34 0.72", "85 (In3) 2.08 2.13 5.44 4.99 5.78 5.43 0.49", "86 (In3) 2.03 2.13 5.85 5.41 6.13 5.84 0.66", "87 (In3) 2.11 2.13 4.88 4.43 5.16 4.88 0.39", "88 (In3Ga) 1.82 2.39 -2.38 -2.27 -2.44 -2.38 0.66", "89 (In2Zn2) 2.12 2.14 2.55 2.39 2.71 2.55 0.28", "90 (In3) 2.10 2.14 4.42 4.04 4.70 4.42 0.47", "91 (InGa2) 1.96 2.11 4.48 4.28 4.62 4.48 0.74", "92 (In2Ga) 1.94 2.09 3.78 3.38 4.02 3.78 0.54", "93 (In2Ga) 1.90 2.11 4.97 4.55 5.29 4.98 0.22", "94 (In3) 2.05 2.18 5.15 4.70 5.49 5.14 0.47", "95 (InZn3) 2.01 2.13 3.66 3.34 3.85 3.64 0.10", "96 (In2Zn2) 1.94 2.12 -2.07 -1.78 -2.34 -2.06 0.54", "97 (In3Zn) 1.97 2.22 0.90 0.95 0.86 0.87 0.53", "98 (In3) 2.07 2.16 3.72 3.56 3.85 3.71 0.45", "99 (In2Zn2) 1.91 2.24 2.36 2.16 2.49 2.36 0.27", "100 (In4) 2.16 2.35 3.26 2.99 3.49 3.26 0.36", "101 (In2Ga) 1.84 2.19 4.62 4.28 4.91 4.63 0.54", "102 (In3Zn) 2.03 2.22 2.31 2.17 2.38 2.30 0.71", "103 (InGa2) 1.87 2.16 5.18 4.82 5.42 5.19 0.79", "104 (In2Zn2) 1.95 2.39 3.49 3.28 3.62 3.47 0.94", "105 (In2Zn3) 2.06 2.49 -2.18 -2.08 -2.26 -2.15 0.61", "106 (In2Ga2) 1.99 2.32 -2.41 -2.36 -2.48 -2.41 0.18", "107 (InGaZn) 1.82 2.09 4.68 4.33 4.94 4.68 0.65", "108 (In2Zn2) 1.91 2.20 2.74 2.52 2.91 2.74 0.68", "109 (In2Zn2) 1.93 2.16 2.26 2.13 2.36 2.27 0.82", "110 (In2Zn2) 1.94 2.40 2.96 2.71 3.15 2.96 0.10", "111 (In4) 2.07 2.28 -2.86 -2.58 -3.04 -2.85 0.53", "112 (In3Ga) 1.94 2.41 1.79 1.67 1.89 1.77 0.94", "113 (In2GaZn) 1.95 2.22 -2.41 -2.36 -2.43 -2.40 0.28", "114 (In2Ga2) 1.85 2.33 1.98 1.92 2.03 1.98 0.61", "115 (In2GaZn) 1.96 2.28 -1.28 -1.25 -1.28 -1.27 0.30", "116 (In3) 2.03 2.10 4.23 3.80 4.54 4.23 0.28", "117 (InGa2) 1.86 2.08 6.10 5.69 6.32 6.11 0.30", "118 (InZn2) 1.91 2.09 4.87 4.48 5.09 4.86 0.81", "119 (In3Zn) 2.11 2.18 1.47 1.36 1.63 1.46 0.62", "120 (InGaZn2) 1.87 2.30 -1.89 1.77 -2.01 -1.91 0.93", "121 (InGa2) 1.84 2.22 4.51 4.21 4.74 4.53 0.60", "122 (In2GaZn) 2.00 2.29 2.62 2.36 2.81 2.61 0.36", "123 (In4) 2.13 2.25 2.69 -2.55 2.84 2.67 0.97", "124 (In3Ga) 1.83 2.29 2.27 2.17 2.34 2.27 0.68", "125 (InGa2) 1.86 2.15 5.08 4.75 5.30 5.08 0.45", "126 (In3Zn) 2.10 2.23 -2.62 -2.39 -2.84 -2.60 0.46", "127 (In2Ga2) 1.89 2.31 1.73 1.70 1.75 1.74 0.56", "128 (In4) 2.13 2.59 4.26 3.98 4.53 4.25 0.77", "129 (InGa) 1.81 2.04 5.10 4.72 5.38 5.11 0.32", "130 (In2Zn) 1.93 2.11 4.13 3.89 4.31 4.12 0.31", "131 (InGaZn) 1.83 2.08 4.75 4.45 4.91 4.74 0.39", "132 (In2Zn) 1.84 2.04 5.41 4.97 5.69 5.41 0.10", "133 (In2GaZn) 1.90 2.33 2.93 2.77 3.06 2.92 0.73", "134 (In3) 2.10 2.15 3.23 3.00 3.45 3.21 0.45", "135 (In2Zn) 1.93 2.09 3.90 3.65 4.11 3.90 0.21", "136 (In3) 2.08 2.13 4.94 4.50 5.25 4.94 0.78", "137 (In3Ga) 1.85 2.59 3.22 2.96 3.42 3.21 0.25", "138 (InGaZn) 1.82 2.09 -3.69 -3.52 -3.88 -3.70 0.56", "139 (InGa2Zn) 1.86 2.50 2.74 2.67 2.82 2.76 0.69", "140 (In3) 2.07 2.11 4.37 4.02 4.65 4.35 0.25", "141 (In3Ga) 2.02 2.58 4.02 3.74 4.26 4.02 0.50", "142 (In3Ga) 1.86 2.32 -2.97 -2.80 -3.07 -2.97 0.35", "143 (In2Ga) 1.86 2.19 5.30 4.83 5.63 5.30 0.55", "144 (In2Ga) 1.81 2.10 6.15 5.74 6.39 6.14 0.26", "145 (In3Zn) 1.88 2.19 -1.44 -1.37 -1.53 -1.44 0.91", "146 (In2Ga) 1.79 2.08 4.92 4.46 5.22 4.93 0.34", "147 (In2GaZn) 1.92 2.22 3.05 2.90 3.21 3.06 0.52", "148 (InGa2) 1.85 2.16 6.32 5.98 6.57 6.33 0.40", "149 (In4) 2.08 2.28 -1.17 -1.02 -1.30 -1.16 0.66", "150 (In3) 2.03 2.11 5.24 4.73 5.55 5.23 0.22", "151 (InGa3) 1.91 2.33 3.33 3.21 3.41 3.32 0.08", "152 (In4) 2.13 2.31 -3.00 -2.76 -3.17 -2.98 0.78", "153 (In3Zn) 1.98 2.22 -0.91 -0.84 -1.01 -0.91 0.94", "154 (In4) 2.09 2.29 3.09 2.88 3.27 3.10 0.58", "155 (InGaZn) 1.84 2.12 -3.26 -3.07 -3.44 -3.27 0.72", "156 (InGaZn) 1.88 2.10 3.34 3.08 3.51 3.34 0.17", "157 (In2GaZn) 1.85 2.25 2.65 2.48 2.78 2.65 0.64", "158 (In4) 2.11 2.52 3.12 2.86 3.36 3.10 0.67", "159 (In3) 2.06 2.21 3.38 3.17 3.58 3.37 0.85", "160 (In2Zn) 1.88 2.13 4.43 4.06 4.72 4.43 0.23", "161 (In4) 2.12 2.25 -3.31 -3.10 -3.49 -3.29 0.95", "162 (In3Zn) 1.94 2.33 3.67 3.42 3.86 3.65 0.13", "163 (In2Ga2) 1.84 2.64 4.71 4.43 4.88 4.72 0.26", "164 (InGaZn) 1.86 2.19 4.98 4.72 5.11 4.98 0.41", "165 (InGaZn) 1.82 2.13 4.40 4.06 4.61 4.40 0.76", "166 (In3Zn) 1.97 2.24 -1.61 -1.58 -1.69 -1.60 0.79", "167 (InGaZn) 1.87 2.03 4.68 4.32 4.90 4.69 0.34"], "mean_size_of_C_Q_MHz": {"all": {"r²SCAN": 3.56, "LAK": 3.31, "HSE06": 3.74, "semicore r²SCAN": 3.56}, "the 42 with 3 metals": {"r²SCAN": 4.72, "LAK": 4.37, "HSE06": 4.97, "semicore r²SCAN": 4.72}, "the 53 with 4 metals": {"r²SCAN": 2.66, "LAK": 2.49, "HSE06": 2.79, "semicore r²SCAN": 2.65}}}, "run_times": ["r²SCAN ground state, with core levels and field gradients, in VASP (168 atoms): 690 s on 16 vCPUs (AMD EPYC).", "LAK ground state, with core levels and field gradients, in VASP (168 atoms): 721 s on 16 vCPUs (Intel Xeon).", "HSE06 ground state, with core levels and field gradients, in VASP (168 atoms): 3,246 s on 16 vCPUs (AMD EPYC).", "semicore r²SCAN ground state, with core levels and field gradients, in VASP (168 atoms): 3,508 s on 16 vCPUs (AMD EPYC)."]}